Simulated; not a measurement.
{"formula": "Ba2SrMgIn2", "space_group": "Pmc2_1", "property": "Bader charges", "method": {"name": "r²SCAN, with Bader's analysis of the density", "program": "our DFT code", "known_error": "In our tests on over 100 crystals, our DFT code's and VASP's mean charges of an element differed by 0.01 e in the median, and by about 0.3 e at most, in perchlorates, where our DFT code's match a calculation with all the electrons."}, "notes": ["Sites are numbered by element in the order of the structure's list, and are given only where an element's atoms differ by 0.05 e or more.", "A Bader charge is not an oxidation state: in a salt it's usually smaller, and in an alloy it also counts how the atoms share the space.", "Our own script averages the atoms' charges, and gives any maximum of the density on a bond between two like atoms of a non-metal or metalloid to those atoms.", "Electrons between the atoms, as in an electride, count as an atom's unless the density has a maximum there."], "values": {"mean_charges_e": {"Ba": 0.96, "Sr": 1.27, "Mg": 1.03, "In": -2.11}, "charges_of_unlike_sites_e": {"Ba1": 0.93, "Ba2": 0.99, "In1": -2.17, "In2": -2.04}, "mean_basin_volumes_Å3": {"Ba": 35.6, "Sr": 23.8, "Mg": 14.9, "In": 58.1}}, "structure": {"cell": {"a": 5.396, "b": 9.57, "c": 8.753}, "sites": [["Ba", "2a", 0, 0.1586, 0], ["Ba", "2b", 0.5, 0.121, 0.3468], ["Sr", "2a", 0, 0.466, 0.34], ["Mg", "2b", 0.5, 0.3093, 0.7201], ["In", "2a", 0, 0.1963, 0.6063], ["In", "2b", 0.5, 0.403, 0.0646]], "relaxed_in": "r²SCAN", "starting_structure": "a calculated one from the Alexandria database"}, "ground_state": {"method": "r²SCAN", "program": "our DFT code", "energy_above_hull_meV_per_atom": 69, "magnetic_order": "none"}, "notes_on_the_results": {"notes": ["The remaining notes are on the crystal's structure and ground state.", "Started from a learned potential's guess instead, DFT relaxes the crystal into another form, with space group Pmc2_1 and 37.60 Å³ per atom, which is 3 meV per atom lower."]}, "run_times": {"this_property": ["Our DFT code, r²SCAN single point with Bader charges (12 atoms, 224 k-points): 21 s on 16 vCPUs (AMD EPYC)."]}}